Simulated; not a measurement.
{"material": "amorphous SiO₂/largely crystalline HfO₂ with an oxide layer of 50% Be and 50% Ga", "family": "dipole layers between amorphous silica and largely crystalline hafnia", "design": {"dopant": "Be", "codopant": "Ga", "share": 50}, "added_cations_1e14_per_cm2": {"Be": 3.63, "Ga": 3.63}, "method": "Learned potentials made this structure. NEP89 quenched the two films, and PET-MAD relaxed them, and then, with every mass set to 25 u, melted the middle of the stack at 5000 K, held it at 3200 K for 4.5 ps, cooled it to 1400 K in 9 ps and then to 100 K, and relaxed it. r²SCAN at 500 eV (PAW, Γ point, dipole correction) then relaxed it for up to 12 steps, towards 0.12 eV/Å. Atoms tagged 0 stayed where the potentials put them, and those tagged 2 moved as one body. The undoped stacks' and crystalline oxides' values were calculated beforehand in the DFT code, with the same PAW files. A threshold shift is the vacuum step of a blank, which is the same stack with a layer of HfO₂, less this stack's.", "check_against_measurements": "This method missed its check: for six elements, differences between mean shifts were 0.32 V off, where 0.25 was allowed and predicting no change gives 0.44. That supports a large change's direction, and not its size. The other quantities are unchecked. No measured shift was compared for Be. No measured shift was compared for Ga.", "limits": "There is no silicon channel, gate metal or fixed charge, and the layer was put at the interface by hand. The potentials have no explicit long-range electrostatics. PET-MAD's energies favour large dipoles more than r²SCAN's do, so it probably exaggerates differences between layers. The slab's free faces can set its gap. The melt's height is fixed by an assumed volume for each oxide, which the added thickness mostly repeats.", "note": "This is one small glass. Its step scatters from glass to glass by 0.6 to 1.2 V, depending on the layer, so only the mean of many is a prediction. A state's shares are as the DFT code divides it among the atoms, and another division would give other shares.", "zero_of_the_shifts": "The blank only adds HfO₂ to HfO₂, which should shift nothing, yet its vacuum step lies 0.26 ± 0.05 V from that of the stack with no layer, for an unknown cause. So the zero of these shifts is unsure by about that much, and those from the blank were mostly more negative than the measured ones.", "threshold_shift_of_all_cells_V": {"mean": 0.03, "standard_error": 0.076, "cells": 126, "mean_from_the_stack_with_no_layer": 0.293}, "r2SCAN": {"vacuum_step_hafnia_less_silica_eV": -2.475, "slab_gap_eV": 3.782, "highest_filled_state_shares": {"Si": 0.03, "O": 0.95, "Hf": 0.0, "Be": 0.02, "Ga": 0.0}, "lowest_empty_state_shares": {"Si": 0.0, "O": 0.42, "Hf": 0.52, "Be": 0.0, "Ga": 0.06}, "threshold_shift_V": 0.634, "largest_force_left_eV_per_angstrom": 0.081, "dopants": {"Be": {"effective_coordination_number": 3.08, "oxygen_bond_angstrom": 1.584, "share_of_its_oxygens_on_Si": 0.7, "share_of_its_oxygens_on_Hf": 0.3}, "Ga": {"effective_coordination_number": 4.41, "oxygen_bond_angstrom": 1.904, "share_of_its_oxygens_on_Si": 0.17, "share_of_its_oxygens_on_Hf": 0.89}}, "Si_O_Si_bridges": 41, "oxygens_on_one_Si": 14, "O_O_bonds": 0}, "structure_from_the_learned_potentials": {"cell_angstrom": [10.5, 10.5, 28.0], "elements": "Si O O O O Si Si O O O Si O Si O O Si Si O Si Si O O O O O O O Si O O Si O O O O O O O Si O Si Si O O Si O Si O O O O Si O O O O Si O O O Si O O Si O O Si O O Si Si Si O O O O Hf O O Hf Hf O O O O O Hf O O O O O Hf O O O Hf O O O O O O Hf O O Hf Hf Hf O O O O O Hf O O Hf Hf Hf O O Hf O O Hf O O O O Hf Hf O O Hf O Hf O Hf Hf O Hf Hf O O O Be Ga O O Ga Be Be Ga O Ga O O O Be O O", "tags": "111110100100100011010101010011010011110010011010100100100001111001011011112111211211121112121122212211112122121221111112222221212122112222122222111111111111111111", "positions_angstrom": [[9.075, 4.472, 11.586], [6.159, 6.889, 11.205], [0.523, 9.693, 12.22], [5.173, 7.992, 14.2], [8.311, 4.871, 12.925], [1.683, 9.349, 5.865], [9.153, 6.861, 9.562], [3.358, 4.165, 8.461], [4.925, 0.256, 5.623], [8.34, 8.113, 10.254], [9.61, 0.079, 6.05], [5.833, 0.377, 8.09], [3.049, 2.113, 11.359], [0.012, 7.313, 8.742], [5.95, 8.423, 5.293], [5.747, 9.278, 8.36], [8.327, 1.888, 10.024], [2.762, 3.678, 11.734], [7.364, 8.308, 6.138], [7.142, 0.959, 14.763], [2.105, 6.207, 7.709], [0.053, 3.814, 11.823], [8.967, 1.576, 5.872], [6.771, 2.144, 15.822], [4.511, 8.769, 7.414], [5.816, 9.012, 9.917], [7.072, 8.589, 7.721], [4.584, 9.181, 5.82], [0.419, 0.938, 16.191], [4.184, 1.505, 12.256], [1.116, 0.447, 8.17], [6.985, 9.85, 15.179], [8.209, 4.13, 6.562], [3.106, 8.949, 5.142], [6.894, 9.285, 12.312], [1.472, 5.73, 12.786], [7.164, 1.008, 10.69], [8.768, 1.129, 14.572], [8.014, 2.541, 6.794], [8.266, 6.064, 8.462], [6.893, 8.339, 10.945], [0.682, 6.831, 7.337], [0.907, 7.991, 6.259], [1.599, 1.438, 11.582], [3.861, 7.836, 13.2], [1.533, 2.036, 8.155], [9.423, 1.459, 16.007], [8.243, 2.182, 8.366], [1.517, 5.238, 10.113], [2.145, 10.183, 7.177], [6.48, 2.259, 6.386], [0.567, 0.356, 11.016], [10.131, 0.107, 7.607], [10.202, 5.732, 6.681], [8.299, 3.386, 10.672], [7.892, 6.78, 5.968], [8.597, 5.654, 6.912], [3.987, 2.076, 7.195], [8.492, 9.428, 5.73], [9.405, 5.846, 10.767], [1.441, 4.615, 11.627], [3.855, 6.351, 9.817], [9.702, 1.086, 10.513], [5.31, 1.259, 6.827], [0.48, 10.253, 5.171], [3.512, 1.959, 9.81], [3.064, 2.584, 8.393], [1.214, 10.266, 9.64], [4.034, 8.418, 11.685], [2.675, 5.5, 9.028], [4.521, 6.891, 11.171], [1.236, 9.469, 13.692], [2.397, 8.217, 13.813], [0.045, 6.216, 15.312], [1.994, 9.332, 21.044], [9.269, 3.048, 16.337], [7.165, 9.366, 17.35], [7.288, 8.036, 18.886], [8.992, 9.332, 21.043], [2.31, 1.782, 15.378], [2.0, 7.002, 18.708], [3.744, 9.006, 22.857], [3.917, 7.951, 18.76], [6.783, 5.254, 15.084], [2.664, 0.54, 17.06], [1.99, 1.359, 20.843], [1.785, 5.568, 14.697], [1.812, 5.578, 17.249], [4.105, 2.742, 18.448], [5.493, 4.08, 21.043], [7.262, 5.551, 19.302], [8.994, 4.084, 21.046], [5.641, 6.656, 18.701], [7.873, 7.422, 14.133], [3.743, 1.313, 22.797], [0.242, 6.565, 22.807], [3.745, 10.445, 21.326], [2.006, 0.298, 14.12], [7.243, 6.564, 22.802], [1.994, 4.084, 21.041], [0.166, 7.942, 18.763], [7.3, 0.205, 19.194], [3.667, 0.279, 19.296], [5.549, 1.425, 18.762], [0.246, 3.754, 22.856], [5.955, 7.614, 16.852], [5.493, 7.86, 22.433], [0.242, 10.447, 21.327], [7.293, 3.95, 16.666], [7.242, 3.754, 22.858], [1.561, 3.666, 14.936], [0.242, 9.008, 22.856], [8.991, 1.36, 20.846], [5.591, 4.95, 17.378], [3.59, 4.426, 17.389], [0.17, 5.41, 19.195], [5.376, 10.336, 17.452], [0.136, 4.222, 17.522], [8.925, 6.762, 18.732], [8.992, 7.86, 22.433], [8.994, 6.611, 20.849], [3.744, 6.564, 22.805], [5.492, 2.608, 22.432], [5.491, 1.359, 20.846], [0.243, 1.314, 22.799], [1.982, 1.542, 18.706], [7.241, 9.005, 22.857], [10.377, 2.611, 18.747], [5.491, 6.607, 20.849], [8.826, 5.279, 17.304], [8.993, 2.609, 22.432], [1.992, 7.861, 22.436], [0.55, 0.072, 18.979], [3.679, 5.482, 19.108], [0.243, 5.199, 21.334], [5.494, 9.33, 21.04], [3.744, 5.198, 21.331], [7.244, 1.313, 22.803], [0.315, 9.479, 17.273], [7.244, 5.196, 21.331], [1.992, 6.611, 20.852], [1.993, 2.609, 22.428], [7.244, 10.447, 21.329], [3.743, 3.755, 22.856], [4.046, 6.263, 12.646], [2.068, 8.528, 17.222], [7.68, 5.795, 13.894], [9.428, 7.621, 15.088], [7.196, 2.706, 18.43], [3.75, 5.686, 15.59], [8.721, 1.649, 18.923], [4.812, 1.709, 13.575], [6.791, 8.667, 13.922], [3.655, 9.555, 17.793], [1.942, 3.062, 17.322], [5.428, 6.495, 15.449], [4.133, 2.118, 14.888], [0.144, 9.034, 14.858], [9.026, 8.295, 16.867], [6.714, 0.416, 11.987], [8.74, 0.513, 17.216], [6.34, 1.163, 13.381]]}, "structure_after_r2SCAN": {"cell_angstrom": [10.5, 10.5, 28.0], "elements": "Si O O O O Si Si O O O Si O Si O O Si Si O Si Si O O O O O O O Si O O Si O O O O O O O Si O Si Si O O Si O Si O O O O Si O O O O Si O O O Si O O Si O O Si O O Si Si Si O O O O Hf O O Hf Hf O O O O O Hf O O O O O Hf O O O Hf O O O O O O Hf O O Hf Hf Hf O O O O O Hf O O Hf Hf Hf O O Hf O O Hf O O O O Hf Hf O O Hf O Hf O Hf Hf O Hf Hf O O O Be Ga O O Ga Be Be Ga O Ga O O O Be O O", "tags": "111110100100100011010101010011010011110010011010100100100001111001011011112111211211121112121122212211112122121221111112222221212122112222122222111111111111111111", "positions_angstrom": [[9.09, 4.463, 11.551], [6.157, 6.904, 11.206], [0.51, 9.704, 12.171], [5.168, 8.094, 14.095], [8.348, 4.867, 12.897], [1.683, 9.349, 5.865], [9.16, 6.856, 9.551], [3.358, 4.165, 8.461], [4.925, 0.256, 5.623], [8.354, 8.109, 10.254], [9.61, 0.079, 6.05], [5.833, 0.377, 8.09], [3.005, 2.126, 11.34], [0.012, 7.313, 8.742], [5.95, 8.423, 5.293], [5.747, 9.278, 8.36], [8.299, 1.897, 9.999], [2.748, 3.693, 11.738], [7.364, 8.308, 6.138], [7.145, 1.003, 14.618], [2.105, 6.207, 7.709], [0.055, 3.793, 11.808], [8.967, 1.576, 5.872], [6.776, 2.156, 15.706], [4.511, 8.769, 7.414], [5.81, 9.004, 9.912], [7.072, 8.589, 7.721], [4.584, 9.181, 5.82], [0.437, 1.046, 15.968], [4.088, 1.483, 12.276], [1.116, 0.447, 8.17], [7.016, 9.895, 15.021], [8.209, 4.13, 6.562], [3.106, 8.949, 5.142], [6.881, 9.331, 12.248], [1.441, 5.816, 12.638], [7.105, 1.042, 10.63], [8.758, 1.181, 14.362], [8.014, 2.541, 6.794], [8.266, 6.064, 8.462], [6.903, 8.344, 10.915], [0.682, 6.831, 7.337], [0.907, 7.991, 6.259], [1.54, 1.48, 11.541], [3.849, 7.897, 13.129], [1.533, 2.036, 8.155], [9.438, 1.535, 15.78], [8.243, 2.182, 8.366], [1.487, 5.188, 10.054], [2.145, 10.183, 7.177], [6.48, 2.259, 6.386], [0.531, 0.375, 10.98], [10.131, 0.107, 7.607], [10.202, 5.732, 6.681], [8.29, 3.392, 10.651], [7.892, 6.78, 5.968], [8.597, 5.654, 6.912], [3.987, 2.076, 7.195], [8.492, 9.428, 5.73], [9.427, 5.841, 10.752], [1.419, 4.614, 11.574], [3.853, 6.345, 9.812], [9.654, 1.076, 10.507], [5.31, 1.259, 6.827], [0.48, 10.253, 5.171], [3.51, 1.963, 9.813], [3.064, 2.584, 8.393], [1.208, 10.267, 9.636], [3.995, 8.439, 11.606], [2.675, 5.5, 9.028], [4.519, 6.908, 11.142], [1.257, 9.51, 13.613], [2.38, 8.228, 13.756], [0.054, 6.294, 15.17], [2.019, 9.424, 20.79], [9.267, 3.123, 16.084], [7.182, 9.428, 17.173], [7.298, 8.103, 18.701], [9.017, 9.424, 20.789], [2.304, 1.892, 15.173], [2.022, 7.072, 18.459], [3.769, 9.098, 22.603], [3.94, 8.018, 18.495], [6.758, 5.303, 14.901], [2.681, 0.633, 16.836], [2.014, 1.452, 20.589], [1.804, 5.683, 14.536], [1.843, 5.655, 17.003], [4.114, 2.808, 18.253], [5.518, 4.172, 20.789], [7.291, 5.612, 19.052], [9.019, 4.176, 20.792], [5.655, 6.709, 18.466], [7.871, 7.468, 13.98], [3.767, 1.405, 22.543], [0.267, 6.657, 22.553], [3.769, 10.537, 21.072], [2.083, 0.309, 14.012], [7.268, 6.656, 22.548], [2.019, 4.176, 20.787], [0.187, 8.023, 18.527], [7.311, 0.28, 18.946], [3.69, 0.34, 19.051], [5.564, 1.5, 18.5], [0.27, 3.846, 22.602], [6.021, 7.653, 16.65], [5.518, 7.952, 22.179], [0.267, 10.539, 21.073], [7.313, 4.018, 16.477], [7.266, 3.846, 22.604], [1.516, 3.786, 14.78], [0.267, 9.1, 22.602], [9.016, 1.452, 20.592], [5.604, 4.982, 17.183], [3.613, 4.479, 17.156], [0.198, 5.493, 18.931], [5.387, 10.387, 17.215], [0.16, 4.309, 17.228], [8.94, 6.833, 18.485], [9.017, 7.952, 22.179], [9.019, 6.703, 20.595], [3.769, 6.656, 22.551], [5.517, 2.7, 22.178], [5.515, 1.451, 20.592], [0.267, 1.406, 22.545], [2.005, 1.626, 18.468], [7.266, 9.097, 22.603], [10.387, 2.709, 18.473], [5.516, 6.699, 20.595], [8.833, 5.347, 17.063], [9.018, 2.701, 22.178], [2.017, 7.953, 22.182], [0.557, 0.17, 18.757], [3.689, 5.555, 18.87], [0.268, 5.291, 21.08], [5.519, 9.422, 20.787], [3.769, 5.29, 21.077], [7.268, 1.405, 22.549], [0.312, 9.547, 17.06], [7.268, 5.288, 21.077], [2.017, 6.703, 20.598], [2.018, 2.701, 22.175], [7.269, 10.539, 21.075], [3.768, 3.847, 22.602], [4.039, 6.31, 12.631], [2.078, 8.619, 16.998], [7.684, 5.856, 13.759], [9.423, 7.672, 14.927], [7.226, 2.792, 18.238], [3.775, 5.764, 15.41], [8.76, 1.743, 18.676], [4.807, 1.829, 13.52], [6.796, 8.73, 13.804], [3.669, 9.63, 17.54], [1.97, 3.139, 17.103], [5.441, 6.557, 15.26], [4.14, 2.358, 14.811], [0.146, 9.107, 14.771], [9.012, 8.343, 16.688], [6.641, 0.441, 11.903], [8.782, 0.571, 16.995], [6.29, 1.224, 13.277]]}, "run_times": ["melt and quench of 2 cells with the learned potential PET-MAD, 64 runs (162 atoms): 2,162 to 5,181 s each on 4 vCPUs (AMD EPYC, Intel Xeon).", "r²SCAN relaxation, 127 runs (162 atoms): 99 to 544 s each on 16 vCPUs (AMD EPYC, Intel Xeon).", "HSE06 single point, 4 runs (162 atoms): 390 to 727 s each on 16 vCPUs (AMD EPYC, Intel Xeon)."]}